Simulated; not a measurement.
{"material": "amorphous Si₈₃Mg₁₁La₆ oxide", "family": "silicate, aluminate and oxynitride glasses", "design": {"Al": 0, "Mg": 11, "Sr": 0, "La": 6, "Y": 0, "Sc": 0, "Ta": 0, "Ti": 0, "nitrogen": 0}, "nominal_atomic_percent": {"Si": 29.02, "Mg": 3.85, "La": 2.1, "O": 65.03}, "method": "A learned potential (a NEP fitted to r²SCAN) cooled 16 melts of about 399 atoms from 4074 K at 7 K/ps in LAMMPS. Anions were kept from pairing in the melts, and any percentage of N in the name is of the anions. The densities and neighbours are the potential's, at 300 K, over the 16 that stayed amorphous. The mean coordination counts the anions around a cation, which lie within 3.2 Å of La, 2.7 Å of Mg and 2.1 Å of Si. The neighbours are counted in the same way. The rest are means over small cells, which the potential quenched faster. r²SCAN in the DFT code relaxed the atoms without spin, in a cell whose volume the potential had set, and HSE06 was run on the result. A gap lies between a cell's highest filled and lowest empty levels at Γ, so tail and defect states count. The formation energy is from the elements' crystals and O₂ and N₂ molecules, with no correction. The quench is many orders of magnitude faster than any real melt's, and the glass has no hydrogen or pores, so a deposited film may be denser or lighter. This composition may crystallise or unmix when it is really melted.", "check_against_measurements": {"summary": "This method's density was compared with 56 measurements on bulk silicate, aluminate and oxynitride glasses, of which 23 were new after the potential's last refit. It was 4% low on average and 11% low at worst, in the only glass with Ta, and a change between two glasses was off by 3.7% (root mean square). Only one glass had Ti, and every one with nitrogen also had Mg, Sr, Sc, Y or La. The number density is the same quantity over the known mean mass, so it has the same errors. No deposited film was compared, and nor was any gap, formation energy or coordination number.", "properties": {"density": {"bar": "met", "least_change_taken_as_resolved": "8%"}, "number density": {"bar": "met", "least_change_taken_as_resolved": "8%"}}}, "density_g_per_cm3": {"mean": 2.51, "standard_error": 0.014}, "atoms_per_nm3": {"mean": 67.472, "standard_error": 0.374}, "mean_coordination": {"mean": 4.196, "standard_error": 0.006}, "formation_energy_ev_per_atom": {"mean": -2.965, "standard_error": 0.007}, "r2scan_gap_ev": {"mean": 4.452, "standard_error": 0.135}, "hse06_gap_ev": {"mean": 5.804, "standard_error": 0.074}, "each_glass_density_g_per_cm3": [2.568, 2.497, 2.485, 2.552, 2.538, 2.524, 2.579, 2.477, 2.495, 2.472, 2.54, 2.533, 2.511, 2.351, 2.471, 2.569], "neighbours": {"La": {"O": {"number": 6.336, "distance_angstrom": 2.564}}, "Mg": {"O": {"number": 4.484, "distance_angstrom": 2.074}}, "Si": {"O": {"number": 4.003, "distance_angstrom": 1.627}}}, "small_cells": {"asked": 6, "relaxed": 6, "with_hse06": 6, "whose_relaxation_ended_early": 0, "with_crystalline_order": 0}, "run_times": ["a learned potential's quench at 7 K/ps in LAMMPS, 4 melts to a run, 4 runs (398 to 400 atoms): 2,410 to 3,848 s each on 4 vCPUs (AMD EPYC).", "a learned potential's quench of 6 small cells in LAMMPS (80 atoms): 170 s on 4 vCPUs (Intel Xeon).", "r²SCAN relaxation, 6 runs (80 atoms): 35 to 119 s each on 16 vCPUs (Intel Xeon).", "r²SCAN single point, 6 runs (80 atoms): 7 to 14 s each on 16 vCPUs (Intel Xeon).", "HSE06 single point, 6 runs (80 atoms): 18 to 39 s each on 16 vCPUs (Intel Xeon)."]}